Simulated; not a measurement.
{"formula": "Fe2MoO4", "space_group": "C2/m", "property": "electronic permittivity and Born charges", "method": {"name": "HSE06 perturbation theory, with the ions held, on the structure from r²SCAN+U (U = 2.5 eV on Fe and 2.7 eV on Mo), in its magnetic order", "program": "dft", "known_error": "In our tests of HSE06 on 15 magnetic insulators, beside four in which it gave no value or didn't finish, the electronic permittivity was typically 6% from the measured one, and no crystal's mean error was much over 10%, except in two compounds of Eu, whose values were 20 and 51% too high, but no tested crystal had a moment on a 4d or 5d metal."}, "notes": ["The indices and the reflectance, at normal incidence, hold well below the gap and above the vibrations, and the polarisability is by Clausius and Mossotti's relation. A single permittivity is a mean over directions, and the single index and the reflectance follow from the mean electronic permittivity. The principal indices are listed lowest first, and the birefringence is their spread.", "Tensors have x along a and y in the plane of a and b, and a Born tensor is that of the atom at its site's listed position, with a row for each direction of the field. An element's sites are numbered in the structure's order.", "The structure's stability wasn't tested in HSE06.", "The remaining notes are on the crystal's structure and ground state.", "The gap in r²SCAN+U may be too narrow, but a U on Mo or W can also open a gap in a crystal that is really a metal.", "r²SCAN+U can choose the wrong magnetic order, or give one to a crystal that really has none.", "With a U, an order of the d orbitals can distort a crystal far more than it really does."], "caution": "Some of these results are doubtful; see the notes after them.", "values": {"electronic_permittivity": 6.52, "refractive_index": 2.55, "principal_refractive_indices": [2.407, 2.479, 2.758], "birefringence": 0.351, "reflectance_below_the_gap": 0.191, "electronic_polarisability_Å3_per_formula_unit": 12.4, "electronic_permittivity_tensor": [[5.8, 0, 0.09], [0, 6.15, 0], [0.09, 0, 7.6]], "born_charges_e": [{"site": "Fe1", "mean": 2.3, "tensor": [[1.99, 0.03, 0.02], [-0.01, 2.35, 0.46], [-0.04, 0.41, 2.55]]}, {"site": "Fe2", "mean": 3.43, "tensor": [[3.15, 0, 0.24], [0, 3.67, 0], [0.32, 0, 3.47]]}, {"site": "Mo1", "mean": 2.84, "tensor": [[3.48, 0, -0.33], [0, 2.34, 0], [-0.21, 0, 2.72]]}, {"site": "Mo2", "mean": 3.21, "tensor": [[3.63, 0, -0.5], [0, 3.03, 0], [-0.42, 0, 2.98]]}, {"site": "O1", "mean": -2.1, "tensor": [[-1.79, 0, -0.13], [0, -1.47, 0], [-0.16, 0, -3.04]]}, {"site": "O2", "mean": -2.21, "tensor": [[-3.01, 0, -0.06], [0, -1.64, 0], [0.13, 0, -1.97]]}, {"site": "O3", "mean": -2.22, "tensor": [[-1.95, 0.67, 0.17], [0.71, -2.8, 0.16], [0.03, 0.51, -1.93]]}]}, "structure": {"cell": {"a": 10.593, "b": 6.087, "c": 6.045, "beta": 124.78}, "sites": [["Fe", "4e", 0.25, 0.25, 0], ["Fe", "4i", 0.3687, 0, 0.6228], ["Mo", "2a", 0, 0, 0], ["Mo", "2c", 0, 0, 0.5], ["O", "4i", 0.2423, 0, 0.246], ["O", "4i", 0.2463, 0, 0.7636], ["O", "8j", 0.0004, 0.2471, 0.7531]], "relaxed_in": "r²SCAN+U (U = 2.5 eV on Fe and 2.7 eV on Mo)", "starting_structure": "a calculated one from the Materials Project"}, "ground_state": {"method": "r²SCAN+U", "program": "dft", "energy_above_hull_meV_per_atom": 0, "magnetic_order": "ferrimagnetic", "kind_of_order_is_decided_in_this_method": false}, "notes_on_the_results": {"notes": ["Where the gap without exact exchange is narrow or closed, as it is here, HSE06's electronic permittivity can be far off.", "The remaining notes are on the crystal's structure and ground state.", "The crystal's relaxation began in space group Imma with 14 atoms in the primitive cell, and didn't keep that symmetry.", "The magnetic order is undecided, since the runs disagree on how the lowest states rank.", "A U works against bonds between atoms of Mo or W, and favours moments in their place. In this crystal, atoms of Mo or W have moments, and their polyhedra share edges or faces. Not all such neighbours really bond. But if these do, their moments, their couplings and the gap may be false, and a form with shorter bonds may be more stable. An oxide may also seem much more stable than it is: of 36 with such moments, the U lowered the energy above the hull in 28, and by over 100 meV per atom in 11."]}, "run_times": {"this_property": ["HSE06 single point (14 atoms, 3×3×3 k-mesh, spin-polarised): 1.8 min on 16 vCPUs (Intel Xeon).", "HSE06 DFPT permittivity and Born charges with their ground state (14 atoms, 3×3×3 k-mesh, further k-points of its own for the field's response, spin-polarised): 9.2 min on 16 vCPUs (Intel Xeon).", "Together these used 2.9 vCPU-hours."]}}